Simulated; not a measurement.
{"material": "bilayer TiVS₄", "family": "van der Waals bilayers", "design": {"layer": "TiVS4"}, "joint": "bilayer TiVS₄", "method": "Two layers in vacuum, at 0 K, with their atoms and lattice relaxed in r²SCAN+rVV10 (PAW, 500 eV, and 700 eV for the lattice). They are also pressed up to 1.2 Å closer and relaxed again, and the lower minimum is kept. Stiffnesses are those between the layers' centres of mass, with each plane of atoms free to move as a whole, and that for shear is the mean of two directions. The parted layers keep the joint's lattice. Where a crystal has two unlike gaps that alternate, only one is calculated. Band gaps are found on a k-mesh, where any spin–orbit shift is r²SCAN's, and any shift to HSE06 is interpolated from a mesh that may be coarser. Energies and forces have no spin–orbit coupling or dipole correction. No other stacking, magnetic order or charge-density wave is sought.", "check_against_measurements": {"summary": "Against the shear modes of few-layer graphene, hBN and 18 stacks of chalcogenides, measured by Raman scattering or pump and probe, the mean shear stiffness was 38% off in a change between two of them, and it met the check's bar only without Bi₂Te₃ (Zhao et al., 2014), which had been set aside beforehand. It was too low in every case, and by 26 to 62% in the tellurides, among them MnBi₂Te₄ (Bartram et al., 2022), the only magnet or ternary, and one crystal's softer direction was threefold off (Froehlicher et al., 2017). Against breathing modes the normal stiffness was too low in 17 of 20 crystals, and most of its error is from Bi₂Te₃ and MnBi₂Te₄, whose measurements others contradict. The gap was 0.15 Å wider on average than 26 bulk crystals' (Crystallography Open Database), or 0.08 Å without the four whose outermost atoms are pnictogens. The work of separation missed its bar, and at 0.19 J/m² off in a change did no better than predicting none.", "properties": {"shear stiffness": {"bar": "met", "least_change_taken_as_resolved": "40%"}, "normal stiffness": {"bar": "missed, with an error in a change of 76% on all 20 crystals, against a bar of 28%, and 104% for predicting no change", "least_change_taken_as_resolved": "80%"}, "gap between the layers": {"bar": "missed, with an error in a change of 0.33 Å, against a bar of 0.15, and 0.64 for predicting no change", "least_change_taken_as_resolved": "0.35 Å"}}, "failed": {"work of separation": "an error in a change of 0.19 J/m², against a bar of 0.10 and 0.19 for predicting no change"}}, "start": "The layers began as they lie in a library's structure of the crystal, which a learned potential had relaxed. The library doesn't list that structure as measured. Their gap began at 3.09 Å. Once relaxed, they were pressed 1.2 Å closer and relaxed again, which led to the same energy, within 0.002 J/m².", "spins": "The spins began parallel. The cell's moment is 2.07 μB.", "k_mesh": [16, 10], "values": {"normal_stiffness_GPa_per_nm": 71.6, "breathing_mode_per_cm": 45.3, "breathing_mode_share_of_rigid_motion": 1.0, "shear_stiffness_GPa_per_nm": 25.2, "shear_modes_per_cm": [26.8, 26.9], "gap_between_outermost_nuclei_angstrom": 2.913, "nearest_atoms": "S–S", "nearest_distance_angstrom": 3.48, "work_of_separation_J_per_m2": 0.346, "rigid_pull_angstrom_and_J_per_m2": [[-0.364, 0.0731], [-0.184, 0.0154], [-0.004, 0.0], [0.176, 0.0097], [0.356, 0.033], [0.536, 0.0625], [0.716, 0.0936], [0.896, 0.1237], [1.076, 0.1513]], "one_layer_as_it_lies_in_the_joint": {"method": "r²SCAN+rVV10 without spin–orbit coupling", "band_gap_eV": 0}, "bilayer": {"method": "r²SCAN+rVV10 without spin–orbit coupling", "band_gap_eV": 0}}, "structure_before_relaxing": {"lattice_angstrom": [[3.3027, 0.0, 0.0], [0.0, 5.7385, 0.0], [0.0, 0.0, 25.92]], "symbols": ["V", "S", "S", "S", "Ti", "S", "V", "S", "S", "S", "Ti", "S"], "positions_angstrom": [[0.0, 0.024, 9.965], [0.0, 1.906, 8.514], [0.0, 3.88, 11.415], [1.651, 0.945, 11.398], [1.651, 2.893, 9.965], [1.651, 4.841, 8.531], [1.651, 2.916, 15.955], [1.651, 4.798, 14.505], [1.651, 1.034, 17.406], [0.0, 3.838, 17.389], [0.0, 0.047, 15.955], [0.0, 1.995, 14.522]], "layer": [0, 0, 0, 0, 0, 0, 1, 1, 1, 1, 1, 1]}, "structure": {"lattice_angstrom": [[3.3224, 0.0, 0.0], [0.0, 5.7688, 0.0], [0.0, 0.0, 22.68]], "symbols": ["V", "S", "S", "S", "Ti", "S", "V", "S", "S", "S", "Ti", "S"], "positions_angstrom": [[0.0, 0.043, 8.471], [0.0, 1.951, 7.018], [0.0, 3.898, 9.885], [1.661, 0.977, 9.868], [1.661, 2.933, 8.443], [1.661, 4.89, 7.043], [1.661, 2.913, 14.213], [1.661, 4.826, 12.799], [1.661, 1.004, 15.666], [0.0, 3.835, 15.641], [0.0, 0.023, 14.241], [0.0, 1.979, 12.816]], "layer": [0, 0, 0, 0, 0, 0, 1, 1, 1, 1, 1, 1]}, "run_times": ["r²SCAN+rVV10 relaxation of the lattice in the DFT code, 2 runs (12 atoms): 166 to 318 s each on 16 vCPUs (AMD EPYC).", "r²SCAN+rVV10 relaxation, 3 runs (6 to 12 atoms): 18 to 109 s each on 16 vCPUs (AMD EPYC).", "r²SCAN+rVV10 single points, 29 runs (12 atoms): 22 to 186 s each on 16 vCPUs (AMD EPYC, Intel Xeon).", "r²SCAN+rVV10 band edges, 2 runs (6 to 12 atoms): 43 to 61 s each on 16 vCPUs (AMD EPYC)."]}